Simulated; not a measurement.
{"formula": "Sc3Cu2Zn3", "space_group": "P-62m", "property": "optical response and colour of a metal", "method": {"name": "r²SCAN", "program": "dft", "known_error": "In our tests on 21 metals, its reflectance near 633 nm missed the measured one by 4 percentage points in the median, but by 19 to 28 in copper, TiN and AuAl₂, and in an earlier test by 38 in VN."}, "notes": ["The spectrum is that of independent particles, without local fields or spin–orbit coupling. The free electrons' damping isn't calculated, but taken as 0.1 eV. The transitions between bands are smeared by 0.1 eV, and their lifetimes, which would smooth peaks and dips, are left out.", "A reflectance is a flat surface's at normal incidence, and the colour is that of its mirror reflection in daylight. They and ε are means over polarisations. The film is free-standing and has that mean ε, and the sunlight is AM1.5G. The sphere is far smaller than the wavelength, and a value for a range is a mean over photon energy. The dip is the lowest clear local minimum from 390 to 750 nm, and its place is only rough.", "r²SCAN puts the filled d bands of Cu too high, so any transitions from them begin too low, in a true metal by some tenths of an eV.", "The lowest plasmon is taken as the first energy at which ε₁ rises through zero with an ε₂ under 2, or under 5 if that zero is sharp. The strongest peak of energy loss can lie far higher. Over 8 eV ε₁ often grazes zero, so the plasmon can be many eV wide, and another zero could have counted. Its energy hasn't been tested against measurement."], "structure": {"cell": {"a": 6.692, "c": 3.537}, "sites": [["Sc", "3f", 0.4028, 0, 0], ["Cu", "2d", "1/3", "2/3", 0.5], ["Zn", "3g", 0.767, 0, 0.5]], "relaxed_in": "r²SCAN", "starting_structure": "a calculated one from the Alexandria database"}, "values": {"unscreened_plasma_energy_of_free_electrons_eV": 4.26, "least_unscreened_plasma_energy_over_polarisations_eV": 2.88, "polarisation_of_plasmon_and_onset": "along c", "lowest_plasmon_eV": 13.29, "interband_onset_eV": null, "reflectance_percent": {"450 nm": 52, "550 nm": 59, "633 nm": 59, "650 nm": 60}, "permittivity_at_633_nm": {"ε1": -5.9, "ε2": 15}, "dip_in_reflectance": {"wavelength_nm": 600, "reflectance_percent": 55}, "interband_ε2": {"0.5 eV": 91, "0.75 eV": 57, "1 eV": 32, "1.25 eV": 16, "1.5 eV": 19, "2 eV": 15, "3 eV": 7.3, "5 eV": 9.2}, "plasmonic_quality_−ε1/ε2_at_633_nm": 0.38, "colour_CIELAB": {"L*": 81, "a*": -5, "b*": 6, "C*": 8}, "sunlight_absorbed_by_an_opaque_piece_percent": 36, "daylight_through_a_10_nm_film_percent": 28, "width_of_hyperbolic_range_eV": 0.0, "absorption_of_a_small_sphere_in_water_um2_per_um3": {"400 to 700 nm": 25, "700 to 1350 nm": 5.5}, "mean_interband_ε2_from_800_to_2500_nm": 36}, "ground_state": {"method": "r²SCAN", "program": "dft", "energy_above_hull_meV_per_atom": 67, "magnetic_order": "none"}, "notes_on_the_results": {"notes": ["The free electrons' plasma energy is 4.26 eV (2.9 across c and 6.1 along c). The plasmon is given for light polarised along c, where the crystal conducts best. That polarisation's ε₁ first rises through zero at 3.00 eV, but with an ε₂ of 6.3 that is too damped to count as a plasmon. The lowest zero that is sharp, or has little loss, is the plasmon at 13.29 eV.", "Up to 8 eV, the mean ε₂ of the transitions between bands has a local peak of 10 at 5.2 eV. For light polarised along c, the ε₂ of the transitions between bands is already over 1 at 0.3 eV, the lowest energy that is looked at, so no onset is given. A clear window, in which it stays under 1 just above the plasmon, is looked for only where the plasmon lies under 5 eV.", "At 633 nm, depending on the polarisation, it reflects 60% across c and 55% along c, a contrast of 5 points.", "Between 0.5 and 5 eV, a small sphere of it in water absorbs with its most prominent peak at 4.20 eV, where its cross-section for each volume is 57 μm² per μm³ and ε is −1.1 + 6.3i for the polarisation that absorbs most. The sphere's plasmon needs ε₁ near −3.5 and a small ε₂.", "From 3.01 eV to 3.59 eV, ε₁ is negative for one polarisation and positive for another, and that is the widest of several such stretches. But to count as hyperbolic it has to be larger in size than ε₂ in both, and no such range is 0.05 eV wide. Within that stretch it comes nearest at 3.16 eV, where ε is −2.1 + 7.7i across c and 2.0 + 6.9i along c."]}, "run_times": {"this_property": ["r²SCAN single point with independent-particle optics (8 atoms, 588 k-points, 113 bands, k·p interpolation between the k-points): 93 s on 4 vCPUs (AMD EPYC)."]}}